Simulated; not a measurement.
{"formula": "LiSrSbS3", "space_group": "P2_1/c", "property": "orbital make-up of the electronic states", "method": {"name": "r²SCAN, with Löwdin's projections of the states", "program": "our DFT code", "known_error": "In our tests on 61 crystals, our DFT code and VASP agreed within 0.05 eV on a centre and 1 point on a share nine times in ten, but another choice of orbitals often changes a share by 10 to 60% of itself, and typically moves a centre by 0.1 eV, or by 0.3 for an early metal's d and 0.7 for a metal's p."}, "notes": ["Our DFT code projects the states on free atoms' orbitals, made orthogonal by Löwdin's method, and our own script averages over energy, so counts and shares are approximate.", "A shell's centre is the mean energy of the middle 80% of its filled states, over all its element's atoms, and its marks are the means around their 10% and 90% points. Its count includes its share of the bonds, so a formally empty shell has one too.", "Energies are from the valence-band top, and states are counted down to −17 eV. A shell may have gaps between its marks, so its centre is a mean and needn't be a level. Weight in a distant band can pull a mark far out, and the centre too.", "The shares of the highest filled and the lowest empty state are means over any states that are degenerate with them. Those within 0.3 eV can differ, since a flatter band nearby can outweigh that state.", "The rest of the states lies in shells that aren't named, such as most elements' outer s, or in no orbital, as between the atoms. Most metals' empty p shells aren't projected on, so their neighbours' counts and shares take in part of that weight.", "The empty d shell of Sr is projected on for the shares, and not for the counts.", "The d shell of Sr is wide enough to take in part of the neighbours' states, so its weight in the filled states can be too high.", "These states are calculated without spin–orbit coupling, which would split Sb 5p.", "The remaining notes are on the crystal's structure and ground state.", "The gap in r²SCAN is typically 20 to 30% too narrow, by our tests."], "structure": {"cell": {"a": 5.999, "b": 12.4, "c": 7.974, "beta": 90.68}, "sites": [["Li", "4e", 0.2605, 0.2297, 0.1444], ["Sr", "4e", 0.2554, 0.5758, 0.1523], ["Sb", "4e", 0.2311, 0.5929, 0.6505], ["S", "4e", 0.1694, 0.1228, 0.8617], ["S", "4e", 0.2409, 0.0658, 0.3442], ["S", "4e", 0.3194, 0.7292, 0.8663]], "relaxed_in": "r²SCAN", "starting_structure": "a measured one from the Crystallography Open Database"}, "values": {"filled_shells": {"Sb 5s": {"electrons_per_atom": 1.8, "centre_eV": -8.3, "lower_mark_eV": -13.2, "upper_mark_eV": -1.3}, "Sb 5p": {"electrons_per_atom": 2.5, "centre_eV": null, "lower_mark_eV": null, "upper_mark_eV": -1.0}, "S 3p": {"electrons_per_atom": 5.0, "centre_eV": -2.05, "lower_mark_eV": -4.2, "upper_mark_eV": -0.8}}, "shares_within_0.3_eV_of_the_valence_band_top_percent": {"S 3p": 65, "Sb 5p": 17, "Sb 5s": 13, "Sr 4d": 2, "the rest": 3}, "shares_within_0.3_eV_of_the_conduction_band_bottom_percent": {"Sb 5p": 41, "S 3p": 24, "Sr 4d": 11, "Sb 5s": 10, "the rest": 14}, "shares_of_the_highest_filled_state_percent": {"S 3p": 65, "Sb 5p": 19, "Sb 5s": 12, "Sr 4d": 1, "the rest": 3}, "shares_of_the_lowest_empty_state_percent": {"Sb 5p": 38, "S 3p": 22, "Sr 4d": 13, "Sb 5s": 12, "the rest": 14}}, "ground_state": {"method": "r²SCAN", "program": "our DFT code", "energy_above_hull_meV_per_atom": 1, "magnetic_order": "none"}, "notes_on_the_results": {"notes": ["Part of Sb 5p lies far down, among the s bands, which pull its lower mark down to −11.8 eV, and can pull its centre too, which comes out at −4.06 eV, so neither is given as a value."]}, "run_times": {"this_property": ["Our DFT code, r²SCAN single point with density of states, 2 runs (24 atoms, 60 k-points, 350-point k-mesh for the density of states): 54 to 67 s each on 16 vCPUs (AMD EPYC).", "Of these, the runs added for the analysis of the shells (methods run: r²SCAN) used 14 vCPU-minutes.", "Of these, the runs added for the analysis of the band edges (methods run: r²SCAN) used 18 vCPU-minutes.", "A calculation may also rest on runs that weren't added for it."]}}